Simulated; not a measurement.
{"subject": "2H-WS₂ with Sb on 2.08% of the S sites (7.7×10²⁰ cm⁻³)", "series": ["Dopants on 2.08% of the S sites of 2H-WS₂ (7.7×10²⁰ cm⁻³)", "Sb on S in 2H-WS₂"], "host": {"name": "2H-WS₂", "space_group": "P6_3/mmc", "conventional_vectors_ang": {"a": [3.17, 0.0, 0.0], "b": [-1.585, 2.746, 0.0], "c": [0.0, 0.0, 12.494]}, "about": "Its lattice was relaxed beforehand in our DFT code, with r²SCAN+rVV10. It's the bulk layered crystal, and not a monolayer. Where the cell has several layers, only one holds a dopant.", "conduction_edge_at": "0.53 of the way from Γ to K", "valence_edge_at": "Γ"}, "cell": {"about": "One neutral dopant in a periodic cell with the undoped lattice, so the dopants form an ordered array, all of them substitutional, with no pairs, clusters or compensating defects. It doesn't show whether so much can be dissolved, or how much of it would be active in a real sample. In particular, one neutral dopant can't form a negative DX centre by taking another's electron.", "formula": "W24S47Sb", "nearest_dopants_apart_ang": 11.0, "vectors_ang": [[0.0, -10.983, 0.0], [-9.511, -5.491, 0.0], [0.0, 0.0, -12.494]]}, "structure": {"method": "r²SCAN+rVV10 in VASP 6.6.1 (our patched build), on a k-mesh of 3×3×3, through Γ, with our own optimiser. PBEsol first relaxed 6 starts with no symmetry in a cell of 72 atoms: the dopant on its site, with its neighbours moved out or in, with a bond broken in either of two ways, and shaken. r²SCAN+rVV10 then relaxed the lowest few there, each with the symmetry that it nearly had, and the best once more with no symmetry and a bond stretched. A form with less symmetry is taken only if it's lower by about 0.03 eV. In r²SCAN+rVV10, a dopant whose valence differs from the replaced atom's began with a moment, and unless one is given lost it, or was lower without it. A hybrid's own relaxation, which wasn't run, might trap a carrier that this leaves free.", "site": "S site, beside 3 W", "point_group": "3m", "keeps_the_site's_symmetry": true, "dopant's_move_ang": 0.4, "bonds_ang": ["W 2.730", "W 2.730", "W 2.730"], "the_replaced_atom's_bonds_ang": ["W 2.409", "W 2.409", "W 2.409"], "atoms_near_the_dopant_ang": ["Sb 0.000 0.000 0.000", "W 0.000 1.860 1.999", "W -1.610 -0.930 1.999", "W 1.610 -0.930 1.999", "S -1.591 -2.756 0.436", "S 3.183 0.000 0.436", "S 1.591 -2.756 0.436", "S -1.592 2.757 0.436", "S -3.183 0.000 0.436", "S 1.591 2.757 0.436", "S 0.000 1.837 -2.748", "S -1.590 -0.918 -2.748", "S 1.591 -0.918 -2.748", "S 0.000 0.000 3.511", "W 3.176 1.834 1.998", "W 0.000 -3.667 1.998", "W -3.176 1.834 1.998"]}, "lattice_strain": {"method": "r²SCAN+rVV10 in VASP 6.6.1 (our patched build): the doped cell's stress, less the undoped cell's and corrected for the plane waves' cutoff and the forces left on its atoms, over the host's stiffness. This is the strain that would free the cell, to first order, averaged over the dopant's orientations. It includes the free carriers' own effect. The bands below are at the undoped lattice, and the gap's further change is the undoped host's under this strain, in r²SCAN+rVV10.", "known_error": "Against measured lattices, for 17 dopants in Si, Ge, diamond, GaAs, GaSb and two oxides, the median error in the strain over the dopants' density was 0.25 Å³, or 9%, with every sign right, which passed our check. In those oxides, Nb's in SrTiO₃ was 1% too large, and Sn's in In₂O₃ 37% too small. It has no layered host.", "mean_linear_strain_percent": 0.238, "by_axis_percent": {"across c": 0.285, "along c": 0.144}, "linear_strain_over_the_dopants'_density_ang3": 3.11, "gap's_further_change_eV": 0.004}, "bands": {"method": "Each method is a self-consistent run in VASP 6.6.1 (our patched build) on the structure above, with a Gaussian smearing of 0.08 eV and no spin–orbit coupling. Our own script unfolds its orbitals by projecting them on the host's Bloch states. A doped cell's band edge is where most of the weight of the host's edge state has gone, so the dopant's own states may lie in the gap beyond it. Where the dopant splits degenerate states, an edge or valley is the mean of those that fold onto one k-point of the cell. Changes are from the same cell with no dopant, and an edge's own shift is against the mean potential at the cores of the host's atoms beyond the dopant's neighbours. A share on an atom is that of the weight within all the atoms' spheres. Carriers count as free where over half of their orbital (or 35%, if that gives a whole number of them) lies on the host's few states nearest the edge, or nearly all on its nearest dozen, and the edge itself holds some. Two filled orbitals that share one such state evenly count as one. The plane waves reach 330 eV, with the PAW files S_GW, Sb_GW and W_sv. The undoped host's Fermi surface for that many carriers comes from fine k-meshes of its primitive cell, in the same method, at 0 K, and gives the rigid bands' values. The unfolded band's shift and slope at 2 pairs of k-points then give the values with the dopant, and those with the same carriers in a uniform background in its place. Those points lie away from the array's Bragg planes, on HSE06's surface for the nearest of 0.5, 1, 2 or 3 carriers in the cell. An ordered array also slows an orbital just by mixing in the host's states that it folds nearby, as a random alloy wouldn't. So the slope is divided by that which the same mixture of up to 14 of the nearest would have in the rigid bands. The Fermi level and the edges keep the array's repulsion between those states, except among nearly level ones, whose mean is taken. The optical mass is ne²/ε₀ωp², with ωp unscreened, so a measured plasma edge lies lower by about √ε∞. It has no enhancement by phonons. None of these functionals has the carriers' dynamical screening, which narrows a real doped crystal's gap, and only the hybrid has part of their exchange.", "known_error": "The masses missed our check against measured plasma energies: for 10 pairs of host and dopant, HSE06's median error was 32%, and the meta-GGAs' 19 to 34%. In HSE06, Mo in In₂O₃ got no mass, and counts as a miss. P in Ge was within 1%, Sn in In₂O₃ about 10% too light, C in GaAs 45% too heavy, and Nb in SrTiO₃ 65% too light. Two labs' masses for Al in ZnO themselves differ by a factor of 1.8. The rise of the absorption edge, or of the Fermi level over the valence edge, missed our check: for 10 donors in oxides and GaN, HSE06's was always above the measured one, by a median of 0.24 eV, or 82%, and the meta-GGAs' by 0.23 to 0.29 eV. It had the right order in 39 of the 41 pairs of one lab's samples that differ by over 0.05 eV. The gap's narrowing by carriers missed our check: for Si in β-Ga₂O₃ and Zn in GaAs, HSE06 gave only about 12% of that inferred from measurements, and the meta-GGAs about 5%. In our tests on F in ZnO and Al in Si, a cutoff of 620 eV with finer grids moved the meta-GGAs' change of gap, Fermi level and mass by at most 1%. For Al in 54 atoms of Si, a finer k-mesh moved HSE06's by 3%, 1% and under 1%. The array's shape matters. For 147 dopants in two shapes of cell, scaled to one concentration, r²SCAN's change of gap differed by a median of 0.012 eV (28% of it), and for one in ten by over 0.04 eV, or more than its own size. Between two shapes of cell, for 120 donors and acceptors in r²SCAN, the dopant's effect on the Fermi level differed by a median of 0.006 eV (2% of its depth), and for one in ten by over 0.04 eV (9%). Its effect on the mass differed by under 4% of the mass for nine in ten. ", "HSE06, a screened hybrid": {"k_mesh": "2×2×2, shifted off Γ", "spin": "It was run without spin.", "outcome": "Each dopant gives 1 free hole to the host's valence band, or 7.7×10²⁰ cm⁻³.", "undoped_gap_eV": 1.576, "gap_change_eV": -0.112, "conduction_edge": {"shift_eV": 0.006, "weight_kept_percent": 97, "on_the_dopant_percent": 1.4, "split_between": [{"shift_eV": -0.006, "weight_percent": 88}, {"shift_eV": 0.117, "weight_percent": 9}]}, "valence_edge": {"shift_eV": 0.118, "weight_kept_percent": 97, "on_the_dopant_percent": 2.7}, "next_valleys": [{"band": "conduction", "at": "0.25 of the way from K to H", "from_the_edge_when_undoped_eV": 0.122, "change_eV": 0.047}], "free_holes": {"with_the_dopant": {"optical_mass_in_electron_masses": 0.807, "unscreened_plasma_energy_eV": 1.14}, "undoped_in_a_uniform_background": {"gap_change_eV": -0.039, "fermi_level_below_the_valence_edge_eV": 0.469, "optical_mass_in_electron_masses": 0.702, "unscreened_plasma_energy_eV": 1.23}, "undoped_with_rigid_bands": {"fermi_level_below_the_valence_edge_eV": 0.454, "optical_mass_in_electron_masses": 0.721, "optical_mass_by_axis": {"across c": 0.682, "along c": 0.817}, "unscreened_plasma_energy_eV": 1.21, "states_at_the_fermi_level_per_eV_cm3": 2.9e+21}}, "band_at_the_fermi_surface": {"slope_over_the_undoped_band's": 0.89, "at_each_pair_of_k_points": [0.89, 0.9], "with_only_the_seven_nearest_put_down_to_the_array": 0.87, "with_the_array's_own_slowing": 0.85, "weight_kept_percent": 77, "on_the_dopant_percent": 7.4, "mostly_in_its_shell": "p", "on_the_replaced_atom_when_undoped_percent": 0.7}, "notes": ["It's given no Fermi level with the dopant, since in such layered cells the sampled k-points often disagree with the cell's own k-mesh. Its mass rests on the same points, and so is uncertain."]}, "r²SCAN, a meta-GGA": {"k_mesh": "5×5×5, through Γ", "spin": "It was run without spin.", "outcome": "Each dopant gives 1 free hole to the host's valence band, or 7.7×10²⁰ cm⁻³.", "undoped_gap_eV": 1.149, "gap_change_eV": -0.067, "conduction_edge": {"shift_eV": 0.007, "weight_kept_percent": 97, "on_the_dopant_percent": 0.8, "split_between": [{"shift_eV": -0.006, "weight_percent": 87}, {"shift_eV": 0.112, "weight_percent": 10}]}, "valence_edge": {"shift_eV": 0.074, "weight_kept_percent": 96, "on_the_dopant_percent": 2.5}, "next_valleys": [{"band": "conduction", "at": "0.25 of the way from K to H", "from_the_edge_when_undoped_eV": 0.168, "change_eV": 0.047}], "free_holes": {"with_the_dopant": {"optical_mass_in_electron_masses": 0.907, "unscreened_plasma_energy_eV": 1.08}, "undoped_in_a_uniform_background": {"gap_change_eV": 0.009, "fermi_level_below_the_valence_edge_eV": 0.423, "optical_mass_in_electron_masses": 0.774, "unscreened_plasma_energy_eV": 1.17}, "undoped_with_rigid_bands": {"fermi_level_below_the_valence_edge_eV": 0.424, "optical_mass_in_electron_masses": 0.772, "optical_mass_by_axis": {"across c": 0.728, "along c": 0.878}, "unscreened_plasma_energy_eV": 1.17, "states_at_the_fermi_level_per_eV_cm3": 3.1e+21}, "rigid_bands'_change_with_spin_orbit_coupling": {"fermi_level's_depth_eV": -0.001, "optical_mass_percent": 1}}, "band_at_the_fermi_surface": {"slope_over_the_undoped_band's": 0.85, "at_each_pair_of_k_points": [0.85, 0.85], "with_only_the_seven_nearest_put_down_to_the_array": 0.83, "with_the_array's_own_slowing": 0.8, "weight_kept_percent": 74, "on_the_dopant_percent": 7.7, "mostly_in_its_shell": "p", "on_the_replaced_atom_when_undoped_percent": 0.7}, "notes": ["It's given no Fermi level with the dopant, since in such layered cells the sampled k-points often disagree with the cell's own k-mesh. Its mass rests on the same points, and so is uncertain."]}, "TASK, a meta-GGA made for band gaps": {"k_mesh": "5×5×5, through Γ", "spin": "It was run without spin.", "outcome": "Each dopant gives 1 free hole to the host's valence band, or 7.7×10²⁰ cm⁻³.", "undoped_gap_eV": 1.374, "gap_change_eV": -0.088, "conduction_edge": {"shift_eV": -0.001, "weight_kept_percent": 95, "on_the_dopant_percent": 0.6, "split_between": [{"shift_eV": -0.012, "weight_percent": 85}, {"shift_eV": 0.082, "weight_percent": 10}]}, "valence_edge": {"shift_eV": 0.087, "weight_kept_percent": 96, "on_the_dopant_percent": 2.3}, "next_valleys": [{"band": "conduction", "at": "0.25 of the way from K to H", "from_the_edge_when_undoped_eV": 0.022, "change_eV": 0.062}], "free_holes": {"with_the_dopant": {"optical_mass_in_electron_masses": 0.87, "unscreened_plasma_energy_eV": 1.1}, "undoped_in_a_uniform_background": {"gap_change_eV": 0.005, "fermi_level_below_the_valence_edge_eV": 0.44, "optical_mass_in_electron_masses": 0.744, "unscreened_plasma_energy_eV": 1.19}, "undoped_with_rigid_bands": {"fermi_level_below_the_valence_edge_eV": 0.441, "optical_mass_in_electron_masses": 0.743, "optical_mass_by_axis": {"across c": 0.698, "along c": 0.853}, "unscreened_plasma_energy_eV": 1.19, "states_at_the_fermi_level_per_eV_cm3": 3e+21}}, "band_at_the_fermi_surface": {"slope_over_the_undoped_band's": 0.85, "at_each_pair_of_k_points": [0.85, 0.86], "with_only_the_seven_nearest_put_down_to_the_array": 0.83, "with_the_array's_own_slowing": 0.79, "weight_kept_percent": 74, "on_the_dopant_percent": 7.1, "mostly_in_its_shell": "p", "on_the_replaced_atom_when_undoped_percent": 0.7}, "notes": ["It's given no Fermi level with the dopant, since in such layered cells the sampled k-points often disagree with the cell's own k-mesh. Its mass rests on the same points, and so is uncertain."]}, "LAK, a meta-GGA made for gaps and bonding": {"k_mesh": "5×5×5, through Γ", "spin": "It was run without spin.", "outcome": "Each dopant gives 1 free hole to the host's valence band, or 7.7×10²⁰ cm⁻³.", "undoped_gap_eV": 1.193, "gap_change_eV": -0.082, "conduction_edge": {"shift_eV": 0.009, "weight_kept_percent": 96, "on_the_dopant_percent": 0.9, "split_between": [{"shift_eV": -0.003, "weight_percent": 86}, {"shift_eV": 0.11, "weight_percent": 10}]}, "valence_edge": {"shift_eV": 0.091, "weight_kept_percent": 96, "on_the_dopant_percent": 2.8}, "next_valleys": [{"band": "conduction", "at": "0.25 of the way from K to H", "from_the_edge_when_undoped_eV": 0.163, "change_eV": 0.055}], "free_holes": {"with_the_dopant": {"optical_mass_in_electron_masses": 0.866, "unscreened_plasma_energy_eV": 1.1}, "undoped_in_a_uniform_background": {"gap_change_eV": 0.003, "fermi_level_below_the_valence_edge_eV": 0.437, "optical_mass_in_electron_masses": 0.756, "unscreened_plasma_energy_eV": 1.18}, "undoped_with_rigid_bands": {"fermi_level_below_the_valence_edge_eV": 0.437, "optical_mass_in_electron_masses": 0.756, "optical_mass_by_axis": {"across c": 0.715, "along c": 0.852}, "unscreened_plasma_energy_eV": 1.18, "states_at_the_fermi_level_per_eV_cm3": 3e+21}}, "band_at_the_fermi_surface": {"slope_over_the_undoped_band's": 0.87, "at_each_pair_of_k_points": [0.87, 0.87], "with_only_the_seven_nearest_put_down_to_the_array": 0.86, "with_the_array's_own_slowing": 0.82, "weight_kept_percent": 78, "on_the_dopant_percent": 7.2, "mostly_in_its_shell": "p", "on_the_replaced_atom_when_undoped_percent": 0.7}, "notes": ["It's given no Fermi level with the dopant, since in such layered cells the sampled k-points often disagree with the cell's own k-mesh. Its mass rests on the same points, and so is uncertain."]}, "agreement": "The methods agree on the number of free carriers. At the undoped lattice the gap narrows in HSE06, r²SCAN, TASK and LAK. Against the rigid bands', the optical mass rises in HSE06, r²SCAN, TASK and LAK."}, "run_times": ["PBEsol relaxation of a doped cell in VASP, 6 runs (72 atoms): 358 to 762 s each on 8 vCPUs (AMD EPYC, Intel Xeon).", "r²SCAN+rVV10 relaxation of a doped cell in VASP, 2 runs (72 atoms): 1,911 to 2,154 s each on 32 vCPUs (AMD EPYC).", "r²SCAN bands of the doped cell in VASP (72 atoms): 1,203 s on 32 vCPUs (Intel Xeon).", "r²SCAN+rVV10 stress of the doped cell in VASP (72 atoms): 1,988 s on 32 vCPUs (AMD EPYC).", "r²SCAN+rVV10 stress of the undoped cell in VASP (72 atoms): 1,370 s on 32 vCPUs (AMD EPYC).", "r²SCAN bands of the undoped cell in VASP (72 atoms): 874 s on 32 vCPUs (Intel Xeon).", "r²SCAN bands of the undoped cell with carriers in a uniform background in VASP (72 atoms): 738 s on 32 vCPUs (AMD EPYC).", "TASK bands of the doped cell in VASP (72 atoms): 1,478 s on 32 vCPUs (AMD EPYC).", "TASK bands of the undoped cell in VASP (72 atoms): 1,032 s on 32 vCPUs (Intel Xeon).", "TASK bands of the undoped cell with carriers in a uniform background in VASP (72 atoms): 1,128 s on 32 vCPUs (AMD EPYC).", "LAK bands of the doped cell in VASP (72 atoms): 1,352 s on 32 vCPUs (AMD EPYC).", "LAK bands of the undoped cell in VASP (72 atoms): 876 s on 32 vCPUs (Intel Xeon).", "LAK bands of the undoped cell with carriers in a uniform background in VASP (72 atoms): 881 s on 32 vCPUs (AMD EPYC).", "HSE06 bands of the doped cell in VASP (72 atoms): 8,658 s on 32 vCPUs (Intel Xeon).", "HSE06 bands of the undoped cell in VASP (72 atoms): 6,342 s on 32 vCPUs (Intel Xeon).", "HSE06 bands of the undoped cell with carriers in a uniform background in VASP (72 atoms): 6,703 s on 32 vCPUs (AMD EPYC)."]}